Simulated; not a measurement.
{"formula": "Pd7GeSb2", "space_group": "I4/mmm", "property": "plasma frequency and Fermi velocity", "method": {"name": "r²SCAN", "program": "The DFT code and BoltzTraP2 26.3.1", "known_error": "In our tests on 28 metals, its plasma frequencies missed the measured ones by 13% in the median and were mostly too high, most of all in the magnets Fe and FeSn, at 1.7 and 2.6 times the measured."}, "notes": ["BoltzTraP2 interpolated the bands from 119 irreducible k-points. The sums over the Fermi surface are at 300 K, without spin–orbit coupling. The plasma frequency is Drude's, unscreened. All electrons are taken to have one mean free path λ, which isn't calculated. Correlations that make electrons heavier are left out."], "values": {"plasma_frequency_eV": 3.79, "rms_fermi_velocity_1e5_m_per_s": 6.57, "resistivity_times_mean_free_path_1e-16_ohm_m2": 23.8, "lowest_plasma_frequency_eV": 3.76, "highest_plasma_frequency_eV": 3.81, "resistivity_times_mean_free_path_along_best_axis_1e-16_ohm_m2": 23.1, "resistivity_times_mean_free_path_along_worst_axis_1e-16_ohm_m2": 25.5}, "structure": {"cell": {"a": 3.967, "c": 22.135}, "sites": [["Pd", "2a", 0, 0, 0], ["Pd", "4d", 0, 0.5, 0.25], ["Pd", "8g", 0, 0.5, 0.086], ["Ge", "2b", 0, 0, 0.5], ["Sb", "4e", 0, 0, 0.1668]], "relaxed_in": "r²SCAN", "starting_structure": "a calculated one from the Alexandria database"}, "ground_state": {"method": "r²SCAN", "program": "dft", "energy_above_hull_meV_per_atom": 93, "magnetic_order": "none"}, "notes_on_the_results": {"notes": ["The plasma frequency is 3.81 eV in the ab plane and 3.76 along c, with a root mean square of 3.79. On their own k-mesh, these sums have 0.22 states per eV and atom at the Fermi level.", "The resistivity times λ is 23.1 × 10⁻¹⁶ Ω m² in the ab plane and 25.5 along c, with a harmonic mean of 23.8."]}, "run_times": {"this_property": ["r²SCAN single point with band energies (10 atoms, 256 k-points, bands at 65 k-points): 29 s on 4 vCPUs (Intel Xeon).", "r²SCAN single point with band energies, 2 runs (10 atoms, 256 k-points): 9 s (bands at 119 k-points) and 34 s (bands at 320 k-points) on 16 vCPUs (Intel Xeon).", "BoltzTraP2, band interpolation and Boltzmann transport, 2 runs (10 atoms, 7 bands): 6 s (65 irreducible k-points) and 6 s (119 irreducible k-points) on 4 vCPUs (AMD EPYC).", "Together these used 14 vCPU-minutes."]}}